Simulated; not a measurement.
{"formula": "BaFeF4", "space_group": "Cmc2_1", "property": "phonon spectrum", "method": {"name": "harmonic phonons by finite displacements in r²SCAN+U", "program": "The DFT code for the forces and phonopy 4.13 for the interpolation, with our own scripts for the force constants and sums", "known_error": "In our tests of r²SCAN on magnetic insulators, mostly with a U, the highest optical frequency at Γ, without any longitudinal shift, was typically 1% from the measured one and at worst 35% (17 crystals), and the entropy, which lacks the spins' part, up to 22% too low (4)."}, "notes": ["The force constants are from frozen waves at 8 distinct wavevectors, on a superlattice that is at least 8 Å across.", "Its magnetic state has less symmetry than its space group, as has any distortion that comes with it, which can split modes, and where it makes two kinds of one named point, the softer is listed.", "The LO–TO splitting is from Born charges and ε∞ found by perturbation theory with PBEsol+U, on the crystal as relaxed in PBEsol+U, with a U of 3.5 eV on Fe, so the longitudinal modes and the highest frequency are less sure than the rest.", "The optical frequencies at Γ are without the shift of the longitudinal modes.", "On a superlattice under 10 Å across the displacements may be off by 5% or more, since it has few of the long waves on which they rest.", "The sums over the modes are given whether or not the crystal survives to each temperature, and leave out anharmonicity, thermal expansion and the spins' part.", "An instability between the calculated wavevectors could be missed, as could a weak one to a uniform strain.", "The Debye temperature is that of a Debye spectrum with the same mean frequency, and can lie far from the usual one, which rests on the sound waves.", "The dispersion's lines are in the reciprocal axes of the conventional cell, and run from Γ up to the wave that doubles the primitive cell. A point with * is interpolated, which is least sure for the lowest branches, and can make a real mode imaginary. At ζ = 0 the longitudinal modes have their shift for that direction. On a superlattice under 10 Å across, a low mode with * can be off by half or more, as one was in our test of HfVGe. The moments make some equivalent directions unlike. Each line is only one of those, and its indices don't say which.", "Wavevectors q are in the reciprocal axes of the conventional cell. After ≡ comes the shortest equivalent one.", "The remaining notes are on the crystal's structure and ground state.", "In our tests on five chlorides and bromides, the gap in r²SCAN with a U was up to 1.5 eV too narrow. We have tested no fluoride, whose gap may be several eV too narrow.", "r²SCAN+U can choose the wrong magnetic order, or give one to a crystal that really has none."], "structure": {"cell": {"a": 4.292, "b": 14.912, "c": 5.719}, "sites": [["Ba", "4a", 0, 0.151, 0], ["Fe", "4a", 0, 0.4124, 0.0349], ["F", "4a", 0, 0.0829, 0.5388], ["F", "4a", 0, 0.3021, 0.2385], ["F", "4a", 0, 0.3248, 0.7626], ["F", "4a", 0, 0.4677, 0.3866]], "relaxed_in": "r²SCAN+U (U = 2.5 eV on Fe)", "starting_structure": "a measured one from the Crystallography Open Database"}, "values": {"has_imaginary_modes": false, "highest_frequency_cm-1": 517, "optical_frequencies_at_gamma_cm-1": [60, 74, 80, 87, 95, 112, 130, 130, 136, 162, 164, 165, 170, 172, 185, 192, 194, 212, 223, 224, 244, 252, 253, 275, 285, 305, 342, 345, 354, 409, 417, 455, 484], "highest_longitudinal_frequency_at_gamma_cm-1": 517, "frequencies_at_zone_boundary_cm-1": {"q = (1/2, 1/2, 1/2)": [25, 25, 77, 77, 101, 101, 108, 108, 115, 115, 132, 132, 159, 159, 182, 182, 192, 192, 214, 214, 240, 240, 247, 247, 261, 261, 288, 288, 320, 320, 348, 348, 414, 414, 478, 478], "q = (1/2, 1/2, 0)": [38, 55, 73, 85, 92, 104, 110, 113, 116, 124, 134, 135, 149, 166, 166, 182, 189, 194, 201, 211, 223, 229, 230, 240, 255, 271, 288, 300, 309, 332, 344, 344, 418, 437, 456, 491], "q = (1, 0, 0) ≡ (0, 1, 0)": [42, 48, 48, 52, 74, 89, 97, 97, 118, 128, 130, 135, 150, 163, 166, 170, 188, 192, 196, 197, 204, 219, 231, 235, 252, 253, 291, 309, 326, 330, 341, 346, 421, 436, 468, 517], "q = (1, 0, 1/2) ≡ (0, 1, 1/2)": [48, 48, 71, 71, 74, 74, 102, 102, 104, 104, 136, 136, 152, 152, 182, 182, 192, 192, 202, 202, 205, 205, 254, 254, 254, 254, 288, 288, 344, 344, 371, 371, 406, 406, 480, 480], "q = (0, 0, 1/2)": [53, 53, 67, 67, 71, 71, 94, 94, 109, 109, 131, 131, 159, 159, 180, 180, 187, 187, 202, 202, 208, 208, 254, 254, 254, 254, 293, 293, 344, 344, 373, 373, 408, 408, 475, 475]}, "dispersion_cm-1": {"(ζ, 0, 0)": {"ζ = 0": [0, 0, 0, 60, 74, 80, 87, 95, 117, 130, 130, 136, 162, 164, 165, 170, 172, 186, 191, 194, 223, 224, 244, 246, 253, 275, 285, 296, 305, 342, 354, 409, 417, 426, 455, 484], "ζ = 1/2*": [39, 54, 73, 81, 99, 104, 106, 113, 118, 125, 129, 138, 149, 166, 167, 183, 184, 197, 201, 212, 221, 229, 230, 238, 264, 266, 288, 289, 323, 328, 340, 347, 417, 437, 457, 491], "ζ = 1": [42, 48, 48, 52, 74, 89, 97, 97, 118, 128, 130, 135, 150, 163, 166, 170, 188, 192, 196, 197, 204, 219, 231, 235, 252, 253, 291, 309, 326, 330, 341, 346, 421, 436, 468, 517]}, "(0, ζ, 0)": {"ζ = 0": [0, 0, 0, 73, 74, 80, 95, 110, 112, 130, 130, 147, 162, 164, 167, 170, 172, 185, 191, 194, 212, 224, 239, 244, 252, 253, 275, 285, 327, 342, 345, 361, 417, 446, 455, 517], "ζ = 1/2*": [23, 26, 43, 65, 71, 82, 97, 107, 116, 129, 129, 142, 154, 162, 168, 170, 181, 189, 194, 194, 209, 221, 234, 241, 252, 253, 288, 290, 325, 342, 345, 350, 419, 440, 463, 517], "ζ = 1": [42, 48, 48, 52, 74, 89, 97, 97, 118, 128, 130, 135, 150, 163, 166, 170, 188, 192, 196, 197, 204, 219, 231, 235, 252, 253, 291, 309, 326, 330, 341, 346, 421, 436, 468, 517]}, "(0, 0, ζ)": {"ζ = 0": [0, 0, 0, 60, 77, 80, 87, 102, 112, 130, 136, 136, 162, 165, 170, 172, 182, 185, 194, 207, 212, 223, 224, 252, 253, 254, 280, 305, 342, 345, 345, 354, 409, 441, 471, 484], "ζ = 1/4*": [30, 36, 50, 68, 69, 81, 85, 103, 111, 118, 130, 139, 158, 162, 175, 182, 184, 185, 196, 204, 209, 211, 244, 253, 253, 254, 288, 298, 343, 345, 353, 369, 404, 431, 472, 480], "ζ = 1/2": [53, 53, 67, 67, 71, 71, 94, 94, 109, 109, 131, 131, 159, 159, 180, 180, 187, 187, 202, 202, 208, 208, 254, 254, 254, 254, 293, 293, 344, 344, 373, 373, 408, 408, 475, 475]}}, "density_of_states": {"bin_width_cm-1": 40, "percent_of_modes": [2, 9, 12, 14, 14, 11, 9, 7, 8, 2, 6, 3, 2]}, "mean_frequency_cm-1": 215, "mean_frequency_by_element_cm-1": {"Ba": 97, "Fe": 218, "F": 244}, "debye_temperature_of_the_mean_frequency_K": 413, "widest_gap_cm-1": 9, "branch_groups": [{"branches": 34, "range_cm-1": [0, 446], "kinetic_energy_percent": {"F": 66, "Ba": 18, "Fe": 17}}, {"branches": 2, "range_cm-1": [455, 517], "kinetic_energy_percent": {"F": 85, "Fe": 14}}], "zero_point_energy_meV_per_atom": 40.1, "vibrational_free_energy_meV_per_atom": {"50 K": 40, "100 K": 36, "200 K": 20, "298 K": -6, "600 K": -128, "1000 K": -347}, "vibrational_entropy_J_per_K_mol_atoms": {"50 K": 3.2, "100 K": 9.6, "200 K": 21.3, "298 K": 29.8, "600 K": 46.2, "1000 K": 58.7}, "isochoric_heat_capacity_J_per_K_mol_atoms": {"50 K": 5.9, "100 K": 13.1, "200 K": 20.0, "298 K": 22.4, "600 K": 24.2, "1000 K": 24.7}, "isochoric_specific_heat_at_298_K_J_per_g_K": 0.499, "mean_on_site_force_constant_N_per_m": {"Ba": 102, "Fe": 196, "F": 81}, "rms_displacement_along_one_axis_at_298_K_Å": {"Ba": 0.114, "Fe": 0.092, "F": 0.136}, "rms_displacement_along_one_axis_at_0_K_Å": {"Ba": 0.041, "Fe": 0.044, "F": 0.07}, "rms_displacement_by_axis_at_298_K_Å": {"Ba": {"a": 0.084, "b": 0.132, "c": 0.12}, "Fe": {"a": 0.085, "b": 0.091, "c": 0.099}, "F": {"a": 0.122, "b": 0.146, "c": 0.139}}}, "ground_state": {"method": "r²SCAN+U", "program": "dft", "energy_above_hull_meV_per_atom": 0, "magnetic_order": "antiferromagnetic"}, "notes_on_the_results": {"notes": ["The zone's boundary is listed only where a wave doubles the cell. The softest mode there has 66% of its kinetic energy on Ba and 32% on F. F moves furthest.", "The forces are those of its calculated antiferromagnetic order at 0 K."]}, "run_times": {"this_property": ["r²SCAN+U single point, 163 runs (spin-polarised): from 29 s (24 atoms, 48 k-points) to 2.5 min (48 atoms, 24 k-points) on 16 vCPUs (AMD EPYC), summing to 3.4 h.", "PBEsol+U single point, 4 runs (24 atoms, spin-polarised): from 9 s (18 k-points, light settings) to 30 s (24 k-points) on 4 vCPUs (AMD EPYC), summing to 63 s.", "PBEsol+U single point (24 atoms, 120 k-points, spin-polarised): 18 s on 16 vCPUs (AMD EPYC).", "PBEsol+U search for the lowest filling of the orbitals, 2 runs (24 atoms, 8 k-points, spin-polarised, light settings): 9 to 32 s each on 4 vCPUs (AMD EPYC).", "PBEsol+U relaxation (24 atoms, 24 k-points, spin-polarised, 6 steps): 13 s on 16 vCPUs (AMD EPYC).", "PBEsol+U single point with band energies, 2 runs (24 atoms, 120 k-points, spin-polarised): 21 s (bands at 19 k-points) and 3.0 min (bands at 85 k-points) on 16 vCPUs.", "PBEsol+U DFPT permittivity and Born charges with their ground state (24 atoms, 24 k-points, spin-polarised): 3.3 min on 16 vCPUs (AMD EPYC).", "phonopy, phonon spectrum and thermal properties from given force constants (12 atoms): 5 s on 4 vCPUs (AMD EPYC).", "phonopy, phonon density of states from given force constants (12 atoms): 3 s on 4 vCPUs (AMD EPYC).", "phonopy, phonon dispersion from given force constants (12 atoms): 2 s on 4 vCPUs (AMD EPYC).", "Together these used 57 vCPU-hours."]}}